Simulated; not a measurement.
{"formula": "Ba2CdWO6", "space_group": "Fm-3m", "property": "refractive index and optical absorption", "method": {"name": "r²SCAN by independent particles, moved to HSE06's gap, without excitons, local fields, phonons or spin–orbit coupling", "program": "dft", "known_error": "In our tests on 54 crystals with direct gaps over 1.2 eV, it missed the refractive index measured below the gap by 3% on average, while Abbe numbers were about a quarter too high, and absorption near the edge was often only half the measured."}, "notes": ["If p, d or f levels of W form a band edge, spin–orbit coupling mixes them, which can brighten a weak or forbidden transition, though not one that parity forbids.", "The onsets share the error of HSE06's gap. In our tests on 35 oxides of early transition metals to which it gave over 4 eV, HSE06's gap was always wider than the measured one, mostly an edge of absorption, by 1.0 eV on average.", "The remaining notes are on the crystal's structure and ground state.", "In a wide-gap oxide of Ti, V, Nb, Ta, Mo or W, the gap in r²SCAN is typically 0 to 15% below the measured edge of absorption, by our tests.", "With spin–orbit coupling a gap in r²SCAN is usually too narrow, so it needn't be nearer the real one than the gap without."], "caution": "Some of these results are doubtful; see the notes after them.", "values": {"refractive_index_at_long_wavelengths": 2.09, "electronic_permittivity": 4.37, "refractive_index_at_589_nm": 2.14, "abbe_number": 29, "onset_of_direct_absorption_at_1_per_μm_eV": 4.84, "onset_above_band_gap_eV": 0.28, "onset_of_direct_absorption_at_10_per_μm_eV": 4.91, "direct_absorption_at_589_nm_per_μm": 0, "efficiency_of_an_ideal_solar_cell_0.5_μm_thick_by_direct_absorption_percent": 0.0}, "structure": {"cell": {"a": 8.363}, "sites": [["Ba", "8c", 0.25, 0.25, 0.25], ["Cd", "4a", 0, 0, 0], ["W", "4b", 0.5, 0.5, 0.5], ["O", "24e", 0.2704, 0, 0]], "relaxed_in": "r²SCAN", "starting_structure": "a calculated one from the Open Quantum Materials Database"}, "ground_state": {"method": "r²SCAN", "program": "dft", "energy_above_hull_meV_per_atom": 0, "magnetic_order": "none"}, "notes_on_the_results": {"notes": ["Every transition is moved up by 1.04 eV, which makes the least direct gap 4.74 eV, as in HSE06. The band gap in HSE06 is 4.57 eV, and without phonons nothing is absorbed between the two.", "The transition across r²SCAN's least direct gap, at X, is forbidden or nearly so: its Kane energy 2|p|²/m is under 0.01 eV. The first transition at that point whose mean Kane energy is 1 eV or more lies 0.81 eV higher.", "Up to 12 eV, the mean ε₂, smoothed by 0.1 eV, has 5 peaks, of which the lowest in energy and the most prominent are 2.5 at 5.1 eV, 8.4 at 6.2 eV, 4.2 at 9.0 eV and 4.9 at 10.7 eV.", "Spin–orbit coupling, which is left out, narrows the least direct gap by 0.07 eV, and may move the onsets by as much."]}, "run_times": {"this_property": ["HSE06 single point with band energies (10 atoms, 4×4×4 k-mesh, bands at 3 k-points): 7 s on 16 vCPUs (AMD EPYC).", "r²SCAN single point with independent-particle optics (10 atoms, 5×5×5 k-mesh, 92 bands, k·p interpolation between the k-points): 29 s on 4 vCPUs (Intel Xeon).", "r²SCAN single point with independent-particle optics (10 atoms, 5×5×5 k-mesh, 1 k-point for the optics, 34 empty bands): 11 s on 4 vCPUs (Intel Xeon).", "Together these used 4.5 vCPU-minutes."]}}